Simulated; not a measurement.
{"series": "interstitial O in a stack of amorphous HfO₂ on amorphous InGaZn₄O₇, by its depth at interface 1, amorphous InGaZn₄O₇ under amorphous HfO₂", "what_changes": "its depth, and with it the local bonds and strain, and the potential of any built-in field, which in a glass is an accident of this small cell", "about": "These values are gathered from the members' own records, and the series may have further members that aren't given here. A pair of members is compared in the methods that have both. The methods disagree on it if two put it in opposite orders, each by more than any stated margin, and it's otherwise too close to tell if one is within that margin. Signs are counted likewise. A percentage is null where the mean size is within the margin. Agreement between methods doesn't show that they're right.", "quantities": [{"quantity": "the formation energy of charge −1, in eV, with atoms exchanged with their elements and the Fermi level at the valence edge of amorphous InGaZn₄O₇", "methods_and_checks": ["Plane-wave PAW DFT, with waves that fade out about a cutoff of 510 eV and end at 561, the one k-point (¼, ¼, ¼) and 0.01 eV of Gaussian smearing. The meta-GGA r²SCAN and the screened hybrid HSE06 each relaxed all the atoms, at a fixed lattice. Each cell is a periodic stack of 200 to 350 atoms or so, and a charge's images are corrected for in a model of layered dielectrics. Each charge has the lowest form that a search found near that site with the charge kept at the defect. Where a level lies outside the stack's gap, one of its charges is only metastable, and may lie several eV over a form that gives its carrier to the bands. A layer's band edges are calculated apart, in the same functional on a k-mesh, and lined up by the potential at its inner atoms. They are the bulk material's, and lack a thin layer's confinement, though a monolayer's are those of the lone sheet. A crystal's have r²SCAN's shift from spin–orbit coupling, which nothing else has, and a glass's lie in the tails of its bands. Against 10 measured levels of dangling bonds at Si and SiC under SiO₂, HSE06 was 0.58 eV off on average (28% of the gap). That failed our check, as it did no better between like cases than predicting no change. On Si its +1/0 levels were on average 0.31 eV too low (28%), and its 0/−1 levels 0.13 eV too high (12%). On SiC those of a C adatom over a second-layer C, which may not be the measured centre, were 2.01 eV too high (62%). Against 46 measured levels of main-group defects in bulk crystals, placed in the middle of such stacks' channels, HSE06 gave a value for 43, and was 0.13 eV off on average (7% of the gap). That missed our marks, but beat predicting no change between like cases. Against 24 measured levels of transition metals placed likewise, HSE06 was 0.18 eV off on average (13% of the gap). That passed our check. Against 9 measured levels in insulators, which are less surely assigned, HSE06 gave a value for 7, and was 0.54 eV off on average (8% of the insulator's calculated gap), mostly too low. That missed our marks, but beat predicting no change between like cases. Against 36 measured valence offsets at insulators, HSE06 was 0.73 eV off on average (36% of their size), mostly too low. That missed our marks, but beat predicting no change between like cases. HSE06's isotropic hyperfine couplings were a median of 22% from 9 measured ones. That missed our marks, but beat predicting no change between like cases."], "members": [{"member": "4.5 Å into the amorphous InGaZn₄O₇ from interface 2, amorphous InGaZn₄O₇ over amorphous HfO₂ (started beside O86)", "note": "In HSE06's charge −1 and −2 the added atom has displaced one of the stack's own, which leaves O216 as the interstitial. In a cell of twice the area, charge −2 relaxed to other bonds, which is part of its change there.", "HSE06": 2.96, "HISS": 3.34, "r²SCAN": 1.65}, {"member": "6.2 Å into the amorphous InGaZn₄O₇ from interface 1, amorphous InGaZn₄O₇ under amorphous HfO₂ (started beside O84)", "note": "In HSE06's charge −1 the added atom has displaced one of the stack's own, which leaves O76 as the interstitial. ", "HISS": 3.54}, {"member": "1.2 Å into the amorphous InGaZn₄O₇ from interface 1, amorphous InGaZn₄O₇ under amorphous HfO₂ (started beside O142)", "note": "In charge −2 the atoms ended in different forms in HSE06 and r²SCAN, so part of their difference is one of structure. In HSE06's charge −1 and −2 the stack has rebonded well beyond the defect, and an atom over 5 Å away has moved by over 1 Å. Its energy and levels include that rearrangement. In HSE06's charge −1 and −2 the added atom has pushed one of the stack's own over 2 Å away. The place given is the added atom's, and the trap may lie several Å from it. In HSE06's charge −2 the atoms that have moved or rebonded reach nearly or right across the cell, so that form may need its own periodic images. A cell of twice the area gave no check of it.", "HSE06": 2.8, "HISS": 3.17, "r²SCAN": 1.51}, {"member": "0.8 Å into the amorphous InGaZn₄O₇ from interface 1, amorphous InGaZn₄O₇ under amorphous HfO₂ (started beside O92)", "note": "In HSE06 these atoms have left their sites in the clean stack, by up to 1.9 Å: in charge 0, −1 and −2, O122. The energies and levels of such a charge include that rearrangement. In HSE06's charge 0, −1 and −2 the added atom has displaced one of the stack's own, which leaves O122 as the interstitial. ", "HSE06": 2.68, "HISS": 3.25, "r²SCAN": 1.33}, {"member": "0.8 Å into the amorphous InGaZn₄O₇ from interface 1, amorphous InGaZn₄O₇ under amorphous HfO₂ (started beside O191)", "HSE06": 2.68, "HISS": 3.26, "r²SCAN": 1.33}, {"member": "0.8 Å into the amorphous InGaZn₄O₇ from interface 1, amorphous InGaZn₄O₇ under amorphous HfO₂ (started beside O236)", "note": "In HSE06's charge −2 the stack has rebonded well beyond the defect, and an atom over 5 Å away has moved by over 1 Å. Its energy and levels include that rearrangement. In HSE06's charge 0, −1 and −2 the added atom has displaced one of the stack's own, which leaves O191 as the interstitial. ", "HISS": 3.24, "r²SCAN": 1.32}, {"member": "2.2 Å into the amorphous HfO₂ from interface 1, amorphous InGaZn₄O₇ under amorphous HfO₂ (started beside O238)", "note": "A cell of twice the area moves HSE06's energy of charge +2 by +0.22 eV, so the values aren't converged to better than that. In a cell of twice the area, charge +2 relaxed to other bonds, which is part of its change there.", "HSE06": 2.94, "HISS": 3.48, "r²SCAN": 1.67}, {"member": "5.0 Å into the amorphous HfO₂ from interface 1, amorphous InGaZn₄O₇ under amorphous HfO₂ (started beside O96)", "note": "In charge +1 the atoms ended in different forms in HSE06 and r²SCAN, so part of their difference is one of structure. In HSE06's charge +2 two separate pairs of anions have bonded to each other (O115–O139 and O262–O264). A neutral interstitial makes one such peroxide, and the second takes the two holes. A level that makes it may be the stack's own, and the search reaches it beside only some defects. A cell of twice the area moves HSE06's energy of charge +2 by +0.18 eV and −2 by +0.16 eV, so the values aren't converged to better than that. In a cell of twice the area, charge −1 relaxed to other bonds, which is part of its change there. In HSE06's charge +1 the atoms that have moved or rebonded reach nearly or right across the cell, so that form may need its own periodic images. ", "HSE06": 2.74, "HISS": 3.14, "r²SCAN": 1.53}]}, {"quantity": "the level −1/−2, in eV over the valence edge of amorphous InGaZn₄O₇", "methods_and_checks": ["Plane-wave PAW DFT, with waves that fade out about a cutoff of 510 eV and end at 561, the one k-point (¼, ¼, ¼) and 0.01 eV of Gaussian smearing. The meta-GGA r²SCAN and the screened hybrid HSE06 each relaxed all the atoms, at a fixed lattice. Each cell is a periodic stack of 200 to 350 atoms or so, and a charge's images are corrected for in a model of layered dielectrics. Each charge has the lowest form that a search found near that site with the charge kept at the defect. Where a level lies outside the stack's gap, one of its charges is only metastable, and may lie several eV over a form that gives its carrier to the bands. A layer's band edges are calculated apart, in the same functional on a k-mesh, and lined up by the potential at its inner atoms. They are the bulk material's, and lack a thin layer's confinement, though a monolayer's are those of the lone sheet. A crystal's have r²SCAN's shift from spin–orbit coupling, which nothing else has, and a glass's lie in the tails of its bands. Against 10 measured levels of dangling bonds at Si and SiC under SiO₂, HSE06 was 0.58 eV off on average (28% of the gap). That failed our check, as it did no better between like cases than predicting no change. On Si its +1/0 levels were on average 0.31 eV too low (28%), and its 0/−1 levels 0.13 eV too high (12%). On SiC those of a C adatom over a second-layer C, which may not be the measured centre, were 2.01 eV too high (62%). Against 46 measured levels of main-group defects in bulk crystals, placed in the middle of such stacks' channels, HSE06 gave a value for 43, and was 0.13 eV off on average (7% of the gap). That missed our marks, but beat predicting no change between like cases. Against 24 measured levels of transition metals placed likewise, HSE06 was 0.18 eV off on average (13% of the gap). That passed our check. Against 9 measured levels in insulators, which are less surely assigned, HSE06 gave a value for 7, and was 0.54 eV off on average (8% of the insulator's calculated gap), mostly too low. That missed our marks, but beat predicting no change between like cases. Against 36 measured valence offsets at insulators, HSE06 was 0.73 eV off on average (36% of their size), mostly too low. That missed our marks, but beat predicting no change between like cases. HSE06's isotropic hyperfine couplings were a median of 22% from 9 measured ones. That missed our marks, but beat predicting no change between like cases."], "members": [{"member": "in charge −1, 4.5 Å into the amorphous InGaZn₄O₇ from interface 2, amorphous InGaZn₄O₇ over amorphous HfO₂; in charge −2, 5.0 Å into the amorphous InGaZn₄O₇ from interface 2, amorphous InGaZn₄O₇ over amorphous HfO₂ (started beside O86)", "note": "In HSE06 these two charges are never the lowest together. In HSE06's charge −1 and −2 the added atom has displaced one of the stack's own, which leaves O216 as the interstitial. In a cell of twice the area, charge −2 relaxed to other bonds, which is part of its change there.", "HSE06": 1.3, "HISS": 1.86, "r²SCAN": 0.5}, {"member": "in charge −1, 6.2 Å into the amorphous InGaZn₄O₇ from interface 1, amorphous InGaZn₄O₇ under amorphous HfO₂; in charge −2, 3.9 Å into the amorphous InGaZn₄O₇ from interface 1, amorphous InGaZn₄O₇ under amorphous HfO₂ (started beside O84)", "note": "In HSE06 these two charges are never the lowest together. In HSE06's charge −1 the added atom has displaced one of the stack's own, which leaves O76 as the interstitial. ", "HSE06": 1.69, "HISS": 2.29, "TASK": 0.75, "r²SCAN": 0.82}, {"member": "in charge −1, 1.2 Å into the amorphous InGaZn₄O₇ from interface 1, amorphous InGaZn₄O₇ under amorphous HfO₂; in charge −2, 1.1 Å into the amorphous InGaZn₄O₇ from interface 1, amorphous InGaZn₄O₇ under amorphous HfO₂ (started beside O142)", "note": "In HSE06 these two charges are never the lowest together. In charge −2 the atoms ended in different forms in HSE06 and r²SCAN, so part of their difference is one of structure. In HSE06's charge −1 and −2 the stack has rebonded well beyond the defect, and an atom over 5 Å away has moved by over 1 Å. Its energy and levels include that rearrangement. In HSE06's charge −1 and −2 the added atom has pushed one of the stack's own over 2 Å away. The place given is the added atom's, and the trap may lie several Å from it. In HSE06's charge −2 the atoms that have moved or rebonded reach nearly or right across the cell, so that form may need its own periodic images. A cell of twice the area gave no check of it.", "HISS": 1.66}, {"member": "in charge −1, 0.8 Å into the amorphous InGaZn₄O₇ from interface 1, amorphous InGaZn₄O₇ under amorphous HfO₂; in charge −2, 0.9 Å into the amorphous InGaZn₄O₇ from interface 1, amorphous InGaZn₄O₇ under amorphous HfO₂ (started beside O92)", "note": "In HSE06 these two charges are never the lowest together. In HSE06 these atoms have left their sites in the clean stack, by up to 1.9 Å: in charge 0, −1 and −2, O122. The energies and levels of such a charge include that rearrangement. In HSE06's charge 0, −1 and −2 the added atom has displaced one of the stack's own, which leaves O122 as the interstitial. ", "HISS": 2.11, "TASK": 0.8, "r²SCAN": 0.89}, {"member": "in charge −1, 0.8 Å into the amorphous InGaZn₄O₇ from interface 1, amorphous InGaZn₄O₇ under amorphous HfO₂; in charge −2, 0.9 Å into the amorphous InGaZn₄O₇ from interface 1, amorphous InGaZn₄O₇ under amorphous HfO₂ (started beside O191)", "note": "In HSE06 these two charges are never the lowest together.", "HSE06": 1.71, "HISS": 2.2, "TASK": 0.87, "r²SCAN": 0.96}, {"member": "in charge −1, 0.8 Å into the amorphous InGaZn₄O₇ from interface 1, amorphous InGaZn₄O₇ under amorphous HfO₂; in charge −2, 0.9 Å into the amorphous InGaZn₄O₇ from interface 1, amorphous InGaZn₄O₇ under amorphous HfO₂ (started beside O236)", "note": "In HSE06 these two charges are never the lowest together. In HSE06's charge −2 the stack has rebonded well beyond the defect, and an atom over 5 Å away has moved by over 1 Å. Its energy and levels include that rearrangement. In HSE06's charge 0, −1 and −2 the added atom has displaced one of the stack's own, which leaves O191 as the interstitial. ", "HSE06": 1.71, "HISS": 2.2, "TASK": 0.87, "r²SCAN": 0.96}, {"member": "in charge −1, 2.2 Å into the amorphous HfO₂ from interface 1, amorphous InGaZn₄O₇ under amorphous HfO₂; in charge −2, 2.3 Å into the amorphous HfO₂ from interface 1, amorphous InGaZn₄O₇ under amorphous HfO₂ (started beside O238)", "note": "In HSE06 these two charges are never the lowest together. A cell of twice the area moves HSE06's energy of charge +2 by +0.22 eV, so the values aren't converged to better than that. In a cell of twice the area, charge +2 relaxed to other bonds, which is part of its change there.", "HSE06": 1.4, "HISS": 1.92, "TASK": 0.46, "r²SCAN": 0.65}, {"member": "in charge −1, 5.0 Å into the amorphous HfO₂ from interface 1, amorphous InGaZn₄O₇ under amorphous HfO₂; in charge −2, 5.1 Å into the amorphous HfO₂ from interface 1, amorphous InGaZn₄O₇ under amorphous HfO₂ (started beside O96)", "note": "In HSE06 these two charges are never the lowest together. In charge +1 the atoms ended in different forms in HSE06 and r²SCAN, so part of their difference is one of structure. In HSE06's charge +2 two separate pairs of anions have bonded to each other (O115–O139 and O262–O264). A neutral interstitial makes one such peroxide, and the second takes the two holes. A level that makes it may be the stack's own, and the search reaches it beside only some defects. A cell of twice the area moves HSE06's energy of charge +2 by +0.18 eV and −2 by +0.16 eV, so the values aren't converged to better than that. In a cell of twice the area, charge −1 relaxed to other bonds, which is part of its change there. In HSE06's charge +1 the atoms that have moved or rebonded reach nearly or right across the cell, so that form may need its own periodic images. ", "HSE06": 1.48, "HISS": 2.03, "TASK": 0.66, "r²SCAN": 0.69}]}, {"quantity": "the formation energy of charge −2, in eV, with atoms exchanged with their elements and the Fermi level at the valence edge of amorphous InGaZn₄O₇", "methods_and_checks": ["Plane-wave PAW DFT, with waves that fade out about a cutoff of 510 eV and end at 561, the one k-point (¼, ¼, ¼) and 0.01 eV of Gaussian smearing. The meta-GGA r²SCAN and the screened hybrid HSE06 each relaxed all the atoms, at a fixed lattice. Each cell is a periodic stack of 200 to 350 atoms or so, and a charge's images are corrected for in a model of layered dielectrics. Each charge has the lowest form that a search found near that site with the charge kept at the defect. Where a level lies outside the stack's gap, one of its charges is only metastable, and may lie several eV over a form that gives its carrier to the bands. A layer's band edges are calculated apart, in the same functional on a k-mesh, and lined up by the potential at its inner atoms. They are the bulk material's, and lack a thin layer's confinement, though a monolayer's are those of the lone sheet. A crystal's have r²SCAN's shift from spin–orbit coupling, which nothing else has, and a glass's lie in the tails of its bands. Against 10 measured levels of dangling bonds at Si and SiC under SiO₂, HSE06 was 0.58 eV off on average (28% of the gap). That failed our check, as it did no better between like cases than predicting no change. On Si its +1/0 levels were on average 0.31 eV too low (28%), and its 0/−1 levels 0.13 eV too high (12%). On SiC those of a C adatom over a second-layer C, which may not be the measured centre, were 2.01 eV too high (62%). Against 46 measured levels of main-group defects in bulk crystals, placed in the middle of such stacks' channels, HSE06 gave a value for 43, and was 0.13 eV off on average (7% of the gap). That missed our marks, but beat predicting no change between like cases. Against 24 measured levels of transition metals placed likewise, HSE06 was 0.18 eV off on average (13% of the gap). That passed our check. Against 9 measured levels in insulators, which are less surely assigned, HSE06 gave a value for 7, and was 0.54 eV off on average (8% of the insulator's calculated gap), mostly too low. That missed our marks, but beat predicting no change between like cases. Against 36 measured valence offsets at insulators, HSE06 was 0.73 eV off on average (36% of their size), mostly too low. That missed our marks, but beat predicting no change between like cases. HSE06's isotropic hyperfine couplings were a median of 22% from 9 measured ones. That missed our marks, but beat predicting no change between like cases."], "members": [{"member": "5.0 Å into the amorphous InGaZn₄O₇ from interface 2, amorphous InGaZn₄O₇ over amorphous HfO₂ (started beside O86)", "note": "In HSE06's charge −1 and −2 the added atom has displaced one of the stack's own, which leaves O216 as the interstitial. In a cell of twice the area, charge −2 relaxed to other bonds, which is part of its change there.", "HSE06": 4.25, "HISS": 5.2, "r²SCAN": 2.15}, {"member": "3.9 Å into the amorphous InGaZn₄O₇ from interface 1, amorphous InGaZn₄O₇ under amorphous HfO₂ (started beside O84)", "note": "In HSE06's charge −1 the added atom has displaced one of the stack's own, which leaves O76 as the interstitial. ", "HSE06": 4.79, "HISS": 5.83}, {"member": "1.1 Å into the amorphous InGaZn₄O₇ from interface 1, amorphous InGaZn₄O₇ under amorphous HfO₂ (started beside O142)", "note": "In charge −2 the atoms ended in different forms in HSE06 and r²SCAN, so part of their difference is one of structure. In HSE06's charge −1 and −2 the stack has rebonded well beyond the defect, and an atom over 5 Å away has moved by over 1 Å. Its energy and levels include that rearrangement. In HSE06's charge −1 and −2 the added atom has pushed one of the stack's own over 2 Å away. The place given is the added atom's, and the trap may lie several Å from it. In HSE06's charge −2 the atoms that have moved or rebonded reach nearly or right across the cell, so that form may need its own periodic images. A cell of twice the area gave no check of it.", "HSE06": 3.99, "HISS": 4.83, "r²SCAN": 1.99}, {"member": "0.9 Å into the amorphous InGaZn₄O₇ from interface 1, amorphous InGaZn₄O₇ under amorphous HfO₂ (started beside O92)", "note": "In HSE06 these atoms have left their sites in the clean stack, by up to 1.9 Å: in charge 0, −1 and −2, O122. The energies and levels of such a charge include that rearrangement. In HSE06's charge 0, −1 and −2 the added atom has displaced one of the stack's own, which leaves O122 as the interstitial. ", "HSE06": 4.32, "HISS": 5.36, "r²SCAN": 2.21}, {"member": "0.9 Å into the amorphous InGaZn₄O₇ from interface 1, amorphous InGaZn₄O₇ under amorphous HfO₂ (started beside O191)", "HSE06": 4.39, "HISS": 5.46, "r²SCAN": 2.29}, {"member": "0.9 Å into the amorphous InGaZn₄O₇ from interface 1, amorphous InGaZn₄O₇ under amorphous HfO₂ (started beside O236)", "note": "In HSE06's charge −2 the stack has rebonded well beyond the defect, and an atom over 5 Å away has moved by over 1 Å. Its energy and levels include that rearrangement. In HSE06's charge 0, −1 and −2 the added atom has displaced one of the stack's own, which leaves O191 as the interstitial. ", "HSE06": 4.38, "HISS": 5.44, "r²SCAN": 2.28}, {"member": "2.3 Å into the amorphous HfO₂ from interface 1, amorphous InGaZn₄O₇ under amorphous HfO₂ (started beside O238)", "note": "A cell of twice the area moves HSE06's energy of charge +2 by +0.22 eV, so the values aren't converged to better than that. In a cell of twice the area, charge +2 relaxed to other bonds, which is part of its change there.", "HSE06": 4.34, "HISS": 5.4, "r²SCAN": 2.32}, {"member": "5.1 Å into the amorphous HfO₂ from interface 1, amorphous InGaZn₄O₇ under amorphous HfO₂ (started beside O96)", "note": "In charge +1 the atoms ended in different forms in HSE06 and r²SCAN, so part of their difference is one of structure. In HSE06's charge +2 two separate pairs of anions have bonded to each other (O115–O139 and O262–O264). A neutral interstitial makes one such peroxide, and the second takes the two holes. A level that makes it may be the stack's own, and the search reaches it beside only some defects. A cell of twice the area moves HSE06's energy of charge +2 by +0.18 eV and −2 by +0.16 eV, so the values aren't converged to better than that. In a cell of twice the area, charge −1 relaxed to other bonds, which is part of its change there. In HSE06's charge +1 the atoms that have moved or rebonded reach nearly or right across the cell, so that form may need its own periodic images. ", "HSE06": 4.23, "HISS": 5.17, "r²SCAN": 2.22}]}, {"quantity": "the level 0/−1, in eV over the valence edge of amorphous InGaZn₄O₇", "methods_and_checks": ["Plane-wave PAW DFT, with waves that fade out about a cutoff of 510 eV and end at 561, the one k-point (¼, ¼, ¼) and 0.01 eV of Gaussian smearing. The meta-GGA r²SCAN and the screened hybrid HSE06 each relaxed all the atoms, at a fixed lattice. Each cell is a periodic stack of 200 to 350 atoms or so, and a charge's images are corrected for in a model of layered dielectrics. Each charge has the lowest form that a search found near that site with the charge kept at the defect. Where a level lies outside the stack's gap, one of its charges is only metastable, and may lie several eV over a form that gives its carrier to the bands. A layer's band edges are calculated apart, in the same functional on a k-mesh, and lined up by the potential at its inner atoms. They are the bulk material's, and lack a thin layer's confinement, though a monolayer's are those of the lone sheet. A crystal's have r²SCAN's shift from spin–orbit coupling, which nothing else has, and a glass's lie in the tails of its bands. Against 10 measured levels of dangling bonds at Si and SiC under SiO₂, HSE06 was 0.58 eV off on average (28% of the gap). That failed our check, as it did no better between like cases than predicting no change. On Si its +1/0 levels were on average 0.31 eV too low (28%), and its 0/−1 levels 0.13 eV too high (12%). On SiC those of a C adatom over a second-layer C, which may not be the measured centre, were 2.01 eV too high (62%). Against 46 measured levels of main-group defects in bulk crystals, placed in the middle of such stacks' channels, HSE06 gave a value for 43, and was 0.13 eV off on average (7% of the gap). That missed our marks, but beat predicting no change between like cases. Against 24 measured levels of transition metals placed likewise, HSE06 was 0.18 eV off on average (13% of the gap). That passed our check. Against 9 measured levels in insulators, which are less surely assigned, HSE06 gave a value for 7, and was 0.54 eV off on average (8% of the insulator's calculated gap), mostly too low. That missed our marks, but beat predicting no change between like cases. Against 36 measured valence offsets at insulators, HSE06 was 0.73 eV off on average (36% of their size), mostly too low. That missed our marks, but beat predicting no change between like cases. HSE06's isotropic hyperfine couplings were a median of 22% from 9 measured ones. That missed our marks, but beat predicting no change between like cases."], "members": [{"member": "in charge 0, 7.1 Å into the amorphous InGaZn₄O₇ from interface 1, amorphous InGaZn₄O₇ under amorphous HfO₂; in charge −1, 4.5 Å into the amorphous InGaZn₄O₇ from interface 2, amorphous InGaZn₄O₇ over amorphous HfO₂ (started beside O86)", "note": "In HSE06 these two charges are never the lowest together. In HSE06's charge −1 and −2 the added atom has displaced one of the stack's own, which leaves O216 as the interstitial. In a cell of twice the area, charge −2 relaxed to other bonds, which is part of its change there.", "HSE06": 2.14, "HISS": 2.65, "TASK": 0.79, "r²SCAN": 0.9}, {"member": "in charge 0, 2.8 Å into the amorphous InGaZn₄O₇ from interface 1, amorphous InGaZn₄O₇ under amorphous HfO₂; in charge −1, 6.2 Å into the amorphous InGaZn₄O₇ from interface 1, amorphous InGaZn₄O₇ under amorphous HfO₂ (started beside O84)", "note": "In HSE06 these two charges are never the lowest together. In HSE06's charge −1 the added atom has displaced one of the stack's own, which leaves O76 as the interstitial. ", "HISS": 2.77, "TASK": 0.64, "r²SCAN": 1.02}, {"member": "in charge 0, 3.3 Å into the amorphous InGaZn₄O₇ from interface 1, amorphous InGaZn₄O₇ under amorphous HfO₂; in charge −1, 1.2 Å into the amorphous InGaZn₄O₇ from interface 1, amorphous InGaZn₄O₇ under amorphous HfO₂ (started beside O142)", "note": "In HSE06 these two charges are never the lowest together. In charge −2 the atoms ended in different forms in HSE06 and r²SCAN, so part of their difference is one of structure. In HSE06's charge −1 and −2 the stack has rebonded well beyond the defect, and an atom over 5 Å away has moved by over 1 Å. Its energy and levels include that rearrangement. In HSE06's charge −1 and −2 the added atom has pushed one of the stack's own over 2 Å away. The place given is the added atom's, and the trap may lie several Å from it. In HSE06's charge −2 the atoms that have moved or rebonded reach nearly or right across the cell, so that form may need its own periodic images. A cell of twice the area gave no check of it.", "HSE06": 1.75, "HISS": 2.31, "TASK": 0.66, "r²SCAN": 0.53}, {"member": "in charge 0, 0.5 Å into the amorphous InGaZn₄O₇ from interface 1, amorphous InGaZn₄O₇ under amorphous HfO₂; in charge −1, 0.8 Å into the amorphous InGaZn₄O₇ from interface 1, amorphous InGaZn₄O₇ under amorphous HfO₂ (started beside O92)", "note": "In HSE06 these two charges are never the lowest together. In HSE06 these atoms have left their sites in the clean stack, by up to 1.9 Å: in charge 0, −1 and −2, O122. The energies and levels of such a charge include that rearrangement. In HSE06's charge 0, −1 and −2 the added atom has displaced one of the stack's own, which leaves O122 as the interstitial. ", "HSE06": 2.2, "HISS": 2.89, "r²SCAN": 1.0}, {"member": "in charge 0, 0.5 Å into the amorphous InGaZn₄O₇ from interface 1, amorphous InGaZn₄O₇ under amorphous HfO₂; in charge −1, 0.8 Å into the amorphous InGaZn₄O₇ from interface 1, amorphous InGaZn₄O₇ under amorphous HfO₂ (started beside O191)", "note": "In HSE06 these two charges are never the lowest together.", "HSE06": 2.21, "HISS": 2.89, "TASK": 0.95, "r²SCAN": 1.01}, {"member": "in charge 0, 0.5 Å into the amorphous InGaZn₄O₇ from interface 1, amorphous InGaZn₄O₇ under amorphous HfO₂; in charge −1, 0.8 Å into the amorphous InGaZn₄O₇ from interface 1, amorphous InGaZn₄O₇ under amorphous HfO₂ (started beside O236)", "note": "In HSE06 these two charges are never the lowest together. In HSE06's charge −2 the stack has rebonded well beyond the defect, and an atom over 5 Å away has moved by over 1 Å. Its energy and levels include that rearrangement. In HSE06's charge 0, −1 and −2 the added atom has displaced one of the stack's own, which leaves O191 as the interstitial. "}, {"member": "in charge 0, 1.9 Å into the amorphous HfO₂ from interface 1, amorphous InGaZn₄O₇ under amorphous HfO₂; in charge −1, 2.2 Å into the amorphous HfO₂ from interface 1, amorphous InGaZn₄O₇ under amorphous HfO₂ (started beside O238)", "note": "In HSE06 these two charges are never the lowest together. A cell of twice the area moves HSE06's energy of charge +2 by +0.22 eV, so the values aren't converged to better than that. In a cell of twice the area, charge +2 relaxed to other bonds, which is part of its change there.", "HSE06": 2.12, "HISS": 2.69, "TASK": 1.25, "r²SCAN": 1.05}, {"member": "in charge 0, 4.3 Å into the amorphous HfO₂ from interface 1, amorphous InGaZn₄O₇ under amorphous HfO₂; in charge −1, 5.0 Å into the amorphous HfO₂ from interface 1, amorphous InGaZn₄O₇ under amorphous HfO₂ (started beside O96)", "note": "In HSE06 these two charges are never the lowest together. In charge +1 the atoms ended in different forms in HSE06 and r²SCAN, so part of their difference is one of structure. In HSE06's charge +2 two separate pairs of anions have bonded to each other (O115–O139 and O262–O264). A neutral interstitial makes one such peroxide, and the second takes the two holes. A level that makes it may be the stack's own, and the search reaches it beside only some defects. A cell of twice the area moves HSE06's energy of charge +2 by +0.18 eV and −2 by +0.16 eV, so the values aren't converged to better than that. In a cell of twice the area, charge −1 relaxed to other bonds, which is part of its change there. In HSE06's charge +1 the atoms that have moved or rebonded reach nearly or right across the cell, so that form may need its own periodic images. ", "HSE06": 2.57, "HISS": 3.07, "TASK": 1.51, "r²SCAN": 1.48}]}, {"quantity": "the level 0/−2, in eV over the valence edge of amorphous InGaZn₄O₇", "methods_and_checks": ["Plane-wave PAW DFT, with waves that fade out about a cutoff of 510 eV and end at 561, the one k-point (¼, ¼, ¼) and 0.01 eV of Gaussian smearing. The meta-GGA r²SCAN and the screened hybrid HSE06 each relaxed all the atoms, at a fixed lattice. Each cell is a periodic stack of 200 to 350 atoms or so, and a charge's images are corrected for in a model of layered dielectrics. Each charge has the lowest form that a search found near that site with the charge kept at the defect. Where a level lies outside the stack's gap, one of its charges is only metastable, and may lie several eV over a form that gives its carrier to the bands. A layer's band edges are calculated apart, in the same functional on a k-mesh, and lined up by the potential at its inner atoms. They are the bulk material's, and lack a thin layer's confinement, though a monolayer's are those of the lone sheet. A crystal's have r²SCAN's shift from spin–orbit coupling, which nothing else has, and a glass's lie in the tails of its bands. Against 10 measured levels of dangling bonds at Si and SiC under SiO₂, HSE06 was 0.58 eV off on average (28% of the gap). That failed our check, as it did no better between like cases than predicting no change. On Si its +1/0 levels were on average 0.31 eV too low (28%), and its 0/−1 levels 0.13 eV too high (12%). On SiC those of a C adatom over a second-layer C, which may not be the measured centre, were 2.01 eV too high (62%). Against 46 measured levels of main-group defects in bulk crystals, placed in the middle of such stacks' channels, HSE06 gave a value for 43, and was 0.13 eV off on average (7% of the gap). That missed our marks, but beat predicting no change between like cases. Against 24 measured levels of transition metals placed likewise, HSE06 was 0.18 eV off on average (13% of the gap). That passed our check. Against 9 measured levels in insulators, which are less surely assigned, HSE06 gave a value for 7, and was 0.54 eV off on average (8% of the insulator's calculated gap), mostly too low. That missed our marks, but beat predicting no change between like cases. Against 36 measured valence offsets at insulators, HSE06 was 0.73 eV off on average (36% of their size), mostly too low. That missed our marks, but beat predicting no change between like cases. HSE06's isotropic hyperfine couplings were a median of 22% from 9 measured ones. That missed our marks, but beat predicting no change between like cases."], "members": [{"member": "in charge 0, 7.1 Å into the amorphous InGaZn₄O₇ from interface 1, amorphous InGaZn₄O₇ under amorphous HfO₂; in charge −2, 5.0 Å into the amorphous InGaZn₄O₇ from interface 2, amorphous InGaZn₄O₇ over amorphous HfO₂ (started beside O86)", "note": "In HSE06's charge −1 and −2 the added atom has displaced one of the stack's own, which leaves O216 as the interstitial. In a cell of twice the area, charge −2 relaxed to other bonds, which is part of its change there.", "HSE06": 1.72, "HISS": 2.26, "TASK": 0.56, "r²SCAN": 0.7}, {"member": "in charge 0, 2.8 Å into the amorphous InGaZn₄O₇ from interface 1, amorphous InGaZn₄O₇ under amorphous HfO₂; in charge −2, 3.9 Å into the amorphous InGaZn₄O₇ from interface 1, amorphous InGaZn₄O₇ under amorphous HfO₂ (started beside O84)", "note": "In HSE06's charge −1 the added atom has displaced one of the stack's own, which leaves O76 as the interstitial. ", "HSE06": 1.93, "HISS": 2.53, "TASK": 0.7}, {"member": "in charge 0, 3.3 Å into the amorphous InGaZn₄O₇ from interface 1, amorphous InGaZn₄O₇ under amorphous HfO₂; in charge −2, 1.1 Å into the amorphous InGaZn₄O₇ from interface 1, amorphous InGaZn₄O₇ under amorphous HfO₂ (started beside O142)", "note": "In charge −2 the atoms ended in different forms in HSE06 and r²SCAN, so part of their difference is one of structure. In HSE06's charge −1 and −2 the stack has rebonded well beyond the defect, and an atom over 5 Å away has moved by over 1 Å. Its energy and levels include that rearrangement. In HSE06's charge −1 and −2 the added atom has pushed one of the stack's own over 2 Å away. The place given is the added atom's, and the trap may lie several Å from it. In HSE06's charge −2 the atoms that have moved or rebonded reach nearly or right across the cell, so that form may need its own periodic images. A cell of twice the area gave no check of it.", "HSE06": 1.47, "HISS": 1.98, "TASK": 0.51, "r²SCAN": 0.5}, {"member": "in charge 0, 0.5 Å into the amorphous InGaZn₄O₇ from interface 1, amorphous InGaZn₄O₇ under amorphous HfO₂; in charge −2, 0.9 Å into the amorphous InGaZn₄O₇ from interface 1, amorphous InGaZn₄O₇ under amorphous HfO₂ (started beside O92)", "note": "In HSE06 these atoms have left their sites in the clean stack, by up to 1.9 Å: in charge 0, −1 and −2, O122. The energies and levels of such a charge include that rearrangement. In HSE06's charge 0, −1 and −2 the added atom has displaced one of the stack's own, which leaves O122 as the interstitial. ", "HSE06": 1.92, "HISS": 2.5, "TASK": 0.86, "r²SCAN": 0.94}, {"member": "in charge 0, 0.5 Å into the amorphous InGaZn₄O₇ from interface 1, amorphous InGaZn₄O₇ under amorphous HfO₂; in charge −2, 0.9 Å into the amorphous InGaZn₄O₇ from interface 1, amorphous InGaZn₄O₇ under amorphous HfO₂ (started beside O191)", "HSE06": 1.96, "HISS": 2.55, "TASK": 0.91, "r²SCAN": 0.98}, {"member": "in charge 0, 0.5 Å into the amorphous InGaZn₄O₇ from interface 1, amorphous InGaZn₄O₇ under amorphous HfO₂; in charge −2, 0.9 Å into the amorphous InGaZn₄O₇ from interface 1, amorphous InGaZn₄O₇ under amorphous HfO₂ (started beside O236)", "note": "In HSE06's charge −2 the stack has rebonded well beyond the defect, and an atom over 5 Å away has moved by over 1 Å. Its energy and levels include that rearrangement. In HSE06's charge 0, −1 and −2 the added atom has displaced one of the stack's own, which leaves O191 as the interstitial. ", "HSE06": 1.95, "HISS": 2.54, "TASK": 0.9, "r²SCAN": 0.97}, {"member": "in charge 0, 1.9 Å into the amorphous HfO₂ from interface 1, amorphous InGaZn₄O₇ under amorphous HfO₂; in charge −2, 2.3 Å into the amorphous HfO₂ from interface 1, amorphous InGaZn₄O₇ under amorphous HfO₂ (started beside O238)", "note": "A cell of twice the area moves HSE06's energy of charge +2 by +0.22 eV, so the values aren't converged to better than that. In a cell of twice the area, charge +2 relaxed to other bonds, which is part of its change there.", "HSE06": 1.76, "HISS": 2.3, "TASK": 0.85, "r²SCAN": 0.85}, {"member": "in charge 0, 4.3 Å into the amorphous HfO₂ from interface 1, amorphous InGaZn₄O₇ under amorphous HfO₂; in charge −2, 5.1 Å into the amorphous HfO₂ from interface 1, amorphous InGaZn₄O₇ under amorphous HfO₂ (started beside O96)", "note": "In charge +1 the atoms ended in different forms in HSE06 and r²SCAN, so part of their difference is one of structure. In HSE06's charge +2 two separate pairs of anions have bonded to each other (O115–O139 and O262–O264). A neutral interstitial makes one such peroxide, and the second takes the two holes. A level that makes it may be the stack's own, and the search reaches it beside only some defects. A cell of twice the area moves HSE06's energy of charge +2 by +0.18 eV and −2 by +0.16 eV, so the values aren't converged to better than that. In a cell of twice the area, charge −1 relaxed to other bonds, which is part of its change there. In HSE06's charge +1 the atoms that have moved or rebonded reach nearly or right across the cell, so that form may need its own periodic images. ", "HSE06": 2.03, "HISS": 2.55, "TASK": 1.09, "r²SCAN": 1.09}]}, {"quantity": "the formation energy of charge 0, in eV, with atoms exchanged with their elements", "methods_and_checks": ["Plane-wave PAW DFT, with waves that fade out about a cutoff of 510 eV and end at 561, the one k-point (¼, ¼, ¼) and 0.01 eV of Gaussian smearing. The meta-GGA r²SCAN and the screened hybrid HSE06 each relaxed all the atoms, at a fixed lattice. Each cell is a periodic stack of 200 to 350 atoms or so, and a charge's images are corrected for in a model of layered dielectrics. Each charge has the lowest form that a search found near that site with the charge kept at the defect. Where a level lies outside the stack's gap, one of its charges is only metastable, and may lie several eV over a form that gives its carrier to the bands. A layer's band edges are calculated apart, in the same functional on a k-mesh, and lined up by the potential at its inner atoms. They are the bulk material's, and lack a thin layer's confinement, though a monolayer's are those of the lone sheet. A crystal's have r²SCAN's shift from spin–orbit coupling, which nothing else has, and a glass's lie in the tails of its bands. Against 10 measured levels of dangling bonds at Si and SiC under SiO₂, HSE06 was 0.58 eV off on average (28% of the gap). That failed our check, as it did no better between like cases than predicting no change. On Si its +1/0 levels were on average 0.31 eV too low (28%), and its 0/−1 levels 0.13 eV too high (12%). On SiC those of a C adatom over a second-layer C, which may not be the measured centre, were 2.01 eV too high (62%). Against 46 measured levels of main-group defects in bulk crystals, placed in the middle of such stacks' channels, HSE06 gave a value for 43, and was 0.13 eV off on average (7% of the gap). That missed our marks, but beat predicting no change between like cases. Against 24 measured levels of transition metals placed likewise, HSE06 was 0.18 eV off on average (13% of the gap). That passed our check. Against 9 measured levels in insulators, which are less surely assigned, HSE06 gave a value for 7, and was 0.54 eV off on average (8% of the insulator's calculated gap), mostly too low. That missed our marks, but beat predicting no change between like cases. Against 36 measured valence offsets at insulators, HSE06 was 0.73 eV off on average (36% of their size), mostly too low. That missed our marks, but beat predicting no change between like cases. HSE06's isotropic hyperfine couplings were a median of 22% from 9 measured ones. That missed our marks, but beat predicting no change between like cases."], "members": [{"member": "7.1 Å into the amorphous InGaZn₄O₇ from interface 1, amorphous InGaZn₄O₇ under amorphous HfO₂ (started beside O86)", "note": "In HSE06's charge −1 and −2 the added atom has displaced one of the stack's own, which leaves O216 as the interstitial. In a cell of twice the area, charge −2 relaxed to other bonds, which is part of its change there.", "HSE06": 0.82, "HISS": 0.69, "r²SCAN": 0.74}, {"member": "3.3 Å into the amorphous InGaZn₄O₇ from interface 1, amorphous InGaZn₄O₇ under amorphous HfO₂ (started beside O142)", "note": "In charge −2 the atoms ended in different forms in HSE06 and r²SCAN, so part of their difference is one of structure. In HSE06's charge −1 and −2 the stack has rebonded well beyond the defect, and an atom over 5 Å away has moved by over 1 Å. Its energy and levels include that rearrangement. In HSE06's charge −1 and −2 the added atom has pushed one of the stack's own over 2 Å away. The place given is the added atom's, and the trap may lie several Å from it. In HSE06's charge −2 the atoms that have moved or rebonded reach nearly or right across the cell, so that form may need its own periodic images. A cell of twice the area gave no check of it.", "HSE06": 1.05, "HISS": 0.86, "r²SCAN": 0.98}, {"member": "2.8 Å into the amorphous InGaZn₄O₇ from interface 1, amorphous InGaZn₄O₇ under amorphous HfO₂ (started beside O84)", "note": "In HSE06's charge −1 the added atom has displaced one of the stack's own, which leaves O76 as the interstitial. "}, {"member": "0.5 Å into the amorphous InGaZn₄O₇ from interface 1, amorphous InGaZn₄O₇ under amorphous HfO₂ (started beside O92)", "note": "In HSE06 these atoms have left their sites in the clean stack, by up to 1.9 Å: in charge 0, −1 and −2, O122. The energies and levels of such a charge include that rearrangement. In HSE06's charge 0, −1 and −2 the added atom has displaced one of the stack's own, which leaves O122 as the interstitial. "}, {"member": "0.5 Å into the amorphous InGaZn₄O₇ from interface 1, amorphous InGaZn₄O₇ under amorphous HfO₂ (started beside O191)"}, {"member": "0.5 Å into the amorphous InGaZn₄O₇ from interface 1, amorphous InGaZn₄O₇ under amorphous HfO₂ (started beside O236)", "note": "In HSE06's charge −2 the stack has rebonded well beyond the defect, and an atom over 5 Å away has moved by over 1 Å. Its energy and levels include that rearrangement. In HSE06's charge 0, −1 and −2 the added atom has displaced one of the stack's own, which leaves O191 as the interstitial. "}, {"member": "1.9 Å into the amorphous HfO₂ from interface 1, amorphous InGaZn₄O₇ under amorphous HfO₂ (started beside O238)", "note": "A cell of twice the area moves HSE06's energy of charge +2 by +0.22 eV, so the values aren't converged to better than that. In a cell of twice the area, charge +2 relaxed to other bonds, which is part of its change there.", "HSE06": 0.82, "HISS": 0.79, "r²SCAN": 0.62}, {"member": "4.3 Å into the amorphous HfO₂ from interface 1, amorphous InGaZn₄O₇ under amorphous HfO₂ (started beside O96)", "note": "In charge +1 the atoms ended in different forms in HSE06 and r²SCAN, so part of their difference is one of structure. In HSE06's charge +2 two separate pairs of anions have bonded to each other (O115–O139 and O262–O264). A neutral interstitial makes one such peroxide, and the second takes the two holes. A level that makes it may be the stack's own, and the search reaches it beside only some defects. A cell of twice the area moves HSE06's energy of charge +2 by +0.18 eV and −2 by +0.16 eV, so the values aren't converged to better than that. In a cell of twice the area, charge −1 relaxed to other bonds, which is part of its change there. In HSE06's charge +1 the atoms that have moved or rebonded reach nearly or right across the cell, so that form may need its own periodic images. ", "HSE06": 0.17, "HISS": 0.07, "r²SCAN": 0.05}]}, {"quantity": "the level +1/0, in eV over the valence edge of amorphous InGaZn₄O₇", "methods_and_checks": ["Plane-wave PAW DFT, with waves that fade out about a cutoff of 510 eV and end at 561, the one k-point (¼, ¼, ¼) and 0.01 eV of Gaussian smearing. The meta-GGA r²SCAN and the screened hybrid HSE06 each relaxed all the atoms, at a fixed lattice. Each cell is a periodic stack of 200 to 350 atoms or so, and a charge's images are corrected for in a model of layered dielectrics. Each charge has the lowest form that a search found near that site with the charge kept at the defect. Where a level lies outside the stack's gap, one of its charges is only metastable, and may lie several eV over a form that gives its carrier to the bands. A layer's band edges are calculated apart, in the same functional on a k-mesh, and lined up by the potential at its inner atoms. They are the bulk material's, and lack a thin layer's confinement, though a monolayer's are those of the lone sheet. A crystal's have r²SCAN's shift from spin–orbit coupling, which nothing else has, and a glass's lie in the tails of its bands. Against 10 measured levels of dangling bonds at Si and SiC under SiO₂, HSE06 was 0.58 eV off on average (28% of the gap). That failed our check, as it did no better between like cases than predicting no change. On Si its +1/0 levels were on average 0.31 eV too low (28%), and its 0/−1 levels 0.13 eV too high (12%). On SiC those of a C adatom over a second-layer C, which may not be the measured centre, were 2.01 eV too high (62%). Against 46 measured levels of main-group defects in bulk crystals, placed in the middle of such stacks' channels, HSE06 gave a value for 43, and was 0.13 eV off on average (7% of the gap). That missed our marks, but beat predicting no change between like cases. Against 24 measured levels of transition metals placed likewise, HSE06 was 0.18 eV off on average (13% of the gap). That passed our check. Against 9 measured levels in insulators, which are less surely assigned, HSE06 gave a value for 7, and was 0.54 eV off on average (8% of the insulator's calculated gap), mostly too low. That missed our marks, but beat predicting no change between like cases. Against 36 measured valence offsets at insulators, HSE06 was 0.73 eV off on average (36% of their size), mostly too low. That missed our marks, but beat predicting no change between like cases. HSE06's isotropic hyperfine couplings were a median of 22% from 9 measured ones. That missed our marks, but beat predicting no change between like cases."], "members": [{"member": "in charge +1, 2.8 Å into the amorphous InGaZn₄O₇ from interface 1, amorphous InGaZn₄O₇ under amorphous HfO₂; in charge 0, 2.8 Å into the amorphous InGaZn₄O₇ from interface 1, amorphous InGaZn₄O₇ under amorphous HfO₂ (started beside O84)", "note": "In HSE06's charge −1 the added atom has displaced one of the stack's own, which leaves O76 as the interstitial. ", "TASK": 0.01}, {"member": "in charge +1, 1.3 Å into the amorphous HfO₂ from interface 1, amorphous InGaZn₄O₇ under amorphous HfO₂; in charge 0, 0.5 Å into the amorphous InGaZn₄O₇ from interface 1, amorphous InGaZn₄O₇ under amorphous HfO₂ (started beside O236)", "note": "In HSE06 these two charges are never the lowest together. In HSE06's charge −2 the stack has rebonded well beyond the defect, and an atom over 5 Å away has moved by over 1 Å. Its energy and levels include that rearrangement. In HSE06's charge 0, −1 and −2 the added atom has displaced one of the stack's own, which leaves O191 as the interstitial. ", "HSE06": 0.4, "HISS": 0.8}, {"member": "in charge +1, 1.9 Å into the amorphous HfO₂ from interface 1, amorphous InGaZn₄O₇ under amorphous HfO₂; in charge 0, 1.9 Å into the amorphous HfO₂ from interface 1, amorphous InGaZn₄O₇ under amorphous HfO₂ (started beside O238)", "note": "A cell of twice the area moves HSE06's energy of charge +2 by +0.22 eV, so the values aren't converged to better than that. In a cell of twice the area, charge +2 relaxed to other bonds, which is part of its change there.", "HSE06": 1.14, "HISS": 1.66, "TASK": 0.18, "r²SCAN": 0.27}, {"member": "in charge +1, 4.2 Å into the amorphous HfO₂ from interface 1, amorphous InGaZn₄O₇ under amorphous HfO₂; in charge 0, 4.3 Å into the amorphous HfO₂ from interface 1, amorphous InGaZn₄O₇ under amorphous HfO₂ (started beside O96)", "note": "In charge +1 the atoms ended in different forms in HSE06 and r²SCAN, so part of their difference is one of structure. In HSE06's charge +2 two separate pairs of anions have bonded to each other (O115–O139 and O262–O264). A neutral interstitial makes one such peroxide, and the second takes the two holes. A level that makes it may be the stack's own, and the search reaches it beside only some defects. A cell of twice the area moves HSE06's energy of charge +2 by +0.18 eV and −2 by +0.16 eV, so the values aren't converged to better than that. In a cell of twice the area, charge −1 relaxed to other bonds, which is part of its change there. In HSE06's charge +1 the atoms that have moved or rebonded reach nearly or right across the cell, so that form may need its own periodic images. ", "HSE06": 1.18, "HISS": 1.65, "r²SCAN": -0.64}]}, {"quantity": "the formation energy of charge +1, in eV, with atoms exchanged with their elements and the Fermi level at the valence edge of amorphous InGaZn₄O₇", "methods_and_checks": ["Plane-wave PAW DFT, with waves that fade out about a cutoff of 510 eV and end at 561, the one k-point (¼, ¼, ¼) and 0.01 eV of Gaussian smearing. The meta-GGA r²SCAN and the screened hybrid HSE06 each relaxed all the atoms, at a fixed lattice. Each cell is a periodic stack of 200 to 350 atoms or so, and a charge's images are corrected for in a model of layered dielectrics. Each charge has the lowest form that a search found near that site with the charge kept at the defect. Where a level lies outside the stack's gap, one of its charges is only metastable, and may lie several eV over a form that gives its carrier to the bands. A layer's band edges are calculated apart, in the same functional on a k-mesh, and lined up by the potential at its inner atoms. They are the bulk material's, and lack a thin layer's confinement, though a monolayer's are those of the lone sheet. A crystal's have r²SCAN's shift from spin–orbit coupling, which nothing else has, and a glass's lie in the tails of its bands. Against 10 measured levels of dangling bonds at Si and SiC under SiO₂, HSE06 was 0.58 eV off on average (28% of the gap). That failed our check, as it did no better between like cases than predicting no change. On Si its +1/0 levels were on average 0.31 eV too low (28%), and its 0/−1 levels 0.13 eV too high (12%). On SiC those of a C adatom over a second-layer C, which may not be the measured centre, were 2.01 eV too high (62%). Against 46 measured levels of main-group defects in bulk crystals, placed in the middle of such stacks' channels, HSE06 gave a value for 43, and was 0.13 eV off on average (7% of the gap). That missed our marks, but beat predicting no change between like cases. Against 24 measured levels of transition metals placed likewise, HSE06 was 0.18 eV off on average (13% of the gap). That passed our check. Against 9 measured levels in insulators, which are less surely assigned, HSE06 gave a value for 7, and was 0.54 eV off on average (8% of the insulator's calculated gap), mostly too low. That missed our marks, but beat predicting no change between like cases. Against 36 measured valence offsets at insulators, HSE06 was 0.73 eV off on average (36% of their size), mostly too low. That missed our marks, but beat predicting no change between like cases. HSE06's isotropic hyperfine couplings were a median of 22% from 9 measured ones. That missed our marks, but beat predicting no change between like cases."], "members": [{"member": "2.8 Å into the amorphous InGaZn₄O₇ from interface 1, amorphous InGaZn₄O₇ under amorphous HfO₂ (started beside O84)", "note": "In HSE06's charge −1 the added atom has displaced one of the stack's own, which leaves O76 as the interstitial. ", "HSE06": 0.1, "HISS": -0.52, "r²SCAN": 0.69}, {"member": "1.3 Å into the amorphous HfO₂ from interface 1, amorphous InGaZn₄O₇ under amorphous HfO₂ (started beside O236)", "note": "In HSE06's charge −2 the stack has rebonded well beyond the defect, and an atom over 5 Å away has moved by over 1 Å. Its energy and levels include that rearrangement. In HSE06's charge 0, −1 and −2 the added atom has displaced one of the stack's own, which leaves O191 as the interstitial. ", "HSE06": 0.08, "r²SCAN": 0.64}, {"member": "1.9 Å into the amorphous HfO₂ from interface 1, amorphous InGaZn₄O₇ under amorphous HfO₂ (started beside O238)", "note": "A cell of twice the area moves HSE06's energy of charge +2 by +0.22 eV, so the values aren't converged to better than that. In a cell of twice the area, charge +2 relaxed to other bonds, which is part of its change there.", "HSE06": -0.32, "HISS": -0.87, "r²SCAN": 0.35}, {"member": "4.2 Å into the amorphous HfO₂ from interface 1, amorphous InGaZn₄O₇ under amorphous HfO₂ (started beside O96)", "note": "In charge +1 the atoms ended in different forms in HSE06 and r²SCAN, so part of their difference is one of structure. In HSE06's charge +2 two separate pairs of anions have bonded to each other (O115–O139 and O262–O264). A neutral interstitial makes one such peroxide, and the second takes the two holes. A level that makes it may be the stack's own, and the search reaches it beside only some defects. A cell of twice the area moves HSE06's energy of charge +2 by +0.18 eV and −2 by +0.16 eV, so the values aren't converged to better than that. In a cell of twice the area, charge −1 relaxed to other bonds, which is part of its change there. In HSE06's charge +1 the atoms that have moved or rebonded reach nearly or right across the cell, so that form may need its own periodic images. ", "HSE06": -1.01, "HISS": -1.58, "r²SCAN": 0.69}]}, {"quantity": "the level +2/0, in eV over the valence edge of amorphous InGaZn₄O₇", "methods_and_checks": ["Plane-wave PAW DFT, with waves that fade out about a cutoff of 510 eV and end at 561, the one k-point (¼, ¼, ¼) and 0.01 eV of Gaussian smearing. The meta-GGA r²SCAN and the screened hybrid HSE06 each relaxed all the atoms, at a fixed lattice. Each cell is a periodic stack of 200 to 350 atoms or so, and a charge's images are corrected for in a model of layered dielectrics. Each charge has the lowest form that a search found near that site with the charge kept at the defect. Where a level lies outside the stack's gap, one of its charges is only metastable, and may lie several eV over a form that gives its carrier to the bands. A layer's band edges are calculated apart, in the same functional on a k-mesh, and lined up by the potential at its inner atoms. They are the bulk material's, and lack a thin layer's confinement, though a monolayer's are those of the lone sheet. A crystal's have r²SCAN's shift from spin–orbit coupling, which nothing else has, and a glass's lie in the tails of its bands. Against 10 measured levels of dangling bonds at Si and SiC under SiO₂, HSE06 was 0.58 eV off on average (28% of the gap). That failed our check, as it did no better between like cases than predicting no change. On Si its +1/0 levels were on average 0.31 eV too low (28%), and its 0/−1 levels 0.13 eV too high (12%). On SiC those of a C adatom over a second-layer C, which may not be the measured centre, were 2.01 eV too high (62%). Against 46 measured levels of main-group defects in bulk crystals, placed in the middle of such stacks' channels, HSE06 gave a value for 43, and was 0.13 eV off on average (7% of the gap). That missed our marks, but beat predicting no change between like cases. Against 24 measured levels of transition metals placed likewise, HSE06 was 0.18 eV off on average (13% of the gap). That passed our check. Against 9 measured levels in insulators, which are less surely assigned, HSE06 gave a value for 7, and was 0.54 eV off on average (8% of the insulator's calculated gap), mostly too low. That missed our marks, but beat predicting no change between like cases. Against 36 measured valence offsets at insulators, HSE06 was 0.73 eV off on average (36% of their size), mostly too low. That missed our marks, but beat predicting no change between like cases. HSE06's isotropic hyperfine couplings were a median of 22% from 9 measured ones. That missed our marks, but beat predicting no change between like cases."], "members": [{"member": "in charge +2, 2.8 Å into the amorphous HfO₂ from interface 1, amorphous InGaZn₄O₇ under amorphous HfO₂; in charge 0, 0.5 Å into the amorphous InGaZn₄O₇ from interface 1, amorphous InGaZn₄O₇ under amorphous HfO₂ (started beside O236)", "note": "In HSE06's charge −2 the stack has rebonded well beyond the defect, and an atom over 5 Å away has moved by over 1 Å. Its energy and levels include that rearrangement. In HSE06's charge 0, −1 and −2 the added atom has displaced one of the stack's own, which leaves O191 as the interstitial. ", "HSE06": 1.02, "HISS": 1.43, "TASK": 0.11, "r²SCAN": 0.11}, {"member": "in charge +2, 4.3 Å into the amorphous HfO₂ from interface 1, amorphous InGaZn₄O₇ under amorphous HfO₂; in charge 0, 4.3 Å into the amorphous HfO₂ from interface 1, amorphous InGaZn₄O₇ under amorphous HfO₂ (started beside O96)", "note": "In charge +1 the atoms ended in different forms in HSE06 and r²SCAN, so part of their difference is one of structure. In HSE06's charge +2 two separate pairs of anions have bonded to each other (O115–O139 and O262–O264). A neutral interstitial makes one such peroxide, and the second takes the two holes. A level that makes it may be the stack's own, and the search reaches it beside only some defects. A cell of twice the area moves HSE06's energy of charge +2 by +0.18 eV and −2 by +0.16 eV, so the values aren't converged to better than that. In a cell of twice the area, charge −1 relaxed to other bonds, which is part of its change there. In HSE06's charge +1 the atoms that have moved or rebonded reach nearly or right across the cell, so that form may need its own periodic images. ", "HSE06": 0.97, "HISS": 1.42, "TASK": -0.2, "r²SCAN": 0.04}], "agreement": {"margin": 0.05, "HISS against HSE06": {"on_each_member's_sign": {"agree": 2, "disagree": 0}, "on_each_pair's_order": {"agree": 0, "disagree": 0, "too_close_to_tell": 1}, "mean_difference": 0.43, "mean_absolute_difference_as_percent_of_the_mean_size": 43.2, "mean_absolute_difference_in_changes_between_members_as_percent_of_their_mean_size": 80.0}, "TASK against HSE06": {"on_each_member's_sign": {"agree": 1, "disagree": 1}, "on_each_pair's_order": {"agree": 0, "disagree": 0, "too_close_to_tell": 1}, "mean_difference": -1.04, "mean_absolute_difference_as_percent_of_the_mean_size": 104.5, "mean_absolute_difference_in_changes_between_members_as_percent_of_their_mean_size": 520.0}, "r²SCAN against HSE06": {"on_each_member's_sign": {"agree": 1, "disagree": 0, "too_close_to_tell": 1}, "on_each_pair's_order": {"agree": 0, "disagree": 0, "too_close_to_tell": 1}, "mean_absolute_difference_as_percent_of_the_mean_size": 92.5, "mean_absolute_difference_in_changes_between_members_as_percent_of_their_mean_size": 40.0}}}, {"quantity": "the level +2/+1, in eV over the valence edge of amorphous InGaZn₄O₇", "methods_and_checks": ["Plane-wave PAW DFT, with waves that fade out about a cutoff of 510 eV and end at 561, the one k-point (¼, ¼, ¼) and 0.01 eV of Gaussian smearing. The meta-GGA r²SCAN and the screened hybrid HSE06 each relaxed all the atoms, at a fixed lattice. Each cell is a periodic stack of 200 to 350 atoms or so, and a charge's images are corrected for in a model of layered dielectrics. Each charge has the lowest form that a search found near that site with the charge kept at the defect. Where a level lies outside the stack's gap, one of its charges is only metastable, and may lie several eV over a form that gives its carrier to the bands. A layer's band edges are calculated apart, in the same functional on a k-mesh, and lined up by the potential at its inner atoms. They are the bulk material's, and lack a thin layer's confinement, though a monolayer's are those of the lone sheet. A crystal's have r²SCAN's shift from spin–orbit coupling, which nothing else has, and a glass's lie in the tails of its bands. Against 10 measured levels of dangling bonds at Si and SiC under SiO₂, HSE06 was 0.58 eV off on average (28% of the gap). That failed our check, as it did no better between like cases than predicting no change. On Si its +1/0 levels were on average 0.31 eV too low (28%), and its 0/−1 levels 0.13 eV too high (12%). On SiC those of a C adatom over a second-layer C, which may not be the measured centre, were 2.01 eV too high (62%). Against 46 measured levels of main-group defects in bulk crystals, placed in the middle of such stacks' channels, HSE06 gave a value for 43, and was 0.13 eV off on average (7% of the gap). That missed our marks, but beat predicting no change between like cases. Against 24 measured levels of transition metals placed likewise, HSE06 was 0.18 eV off on average (13% of the gap). That passed our check. Against 9 measured levels in insulators, which are less surely assigned, HSE06 gave a value for 7, and was 0.54 eV off on average (8% of the insulator's calculated gap), mostly too low. That missed our marks, but beat predicting no change between like cases. Against 36 measured valence offsets at insulators, HSE06 was 0.73 eV off on average (36% of their size), mostly too low. That missed our marks, but beat predicting no change between like cases. HSE06's isotropic hyperfine couplings were a median of 22% from 9 measured ones. That missed our marks, but beat predicting no change between like cases."], "members": [{"member": "in charge +2, 2.8 Å into the amorphous HfO₂ from interface 1, amorphous InGaZn₄O₇ under amorphous HfO₂; in charge +1, 1.3 Å into the amorphous HfO₂ from interface 1, amorphous InGaZn₄O₇ under amorphous HfO₂ (started beside O236)", "note": "In HSE06 these two charges are never the lowest together. In HSE06's charge −2 the stack has rebonded well beyond the defect, and an atom over 5 Å away has moved by over 1 Å. Its energy and levels include that rearrangement. In HSE06's charge 0, −1 and −2 the added atom has displaced one of the stack's own, which leaves O191 as the interstitial. ", "TASK": 0.5, "r²SCAN": 0.52}, {"member": "in charge +2, 2.2 Å into the amorphous HfO₂ from interface 1, amorphous InGaZn₄O₇ under amorphous HfO₂; in charge +1, 1.9 Å into the amorphous HfO₂ from interface 1, amorphous InGaZn₄O₇ under amorphous HfO₂ (started beside O238)", "note": "A cell of twice the area moves HSE06's energy of charge +2 by +0.22 eV, so the values aren't converged to better than that. In a cell of twice the area, charge +2 relaxed to other bonds, which is part of its change there.", "HSE06": 0.85, "HISS": 1.31, "TASK": -0.57}, {"member": "in charge +2, 4.3 Å into the amorphous HfO₂ from interface 1, amorphous InGaZn₄O₇ under amorphous HfO₂; in charge +1, 4.2 Å into the amorphous HfO₂ from interface 1, amorphous InGaZn₄O₇ under amorphous HfO₂ (started beside O96)", "note": "In charge +1 the atoms ended in different forms in HSE06 and r²SCAN, so part of their difference is one of structure. In HSE06's charge +2 two separate pairs of anions have bonded to each other (O115–O139 and O262–O264). A neutral interstitial makes one such peroxide, and the second takes the two holes. A level that makes it may be the stack's own, and the search reaches it beside only some defects. A cell of twice the area moves HSE06's energy of charge +2 by +0.18 eV and −2 by +0.16 eV, so the values aren't converged to better than that. In a cell of twice the area, charge −1 relaxed to other bonds, which is part of its change there. In HSE06's charge +1 the atoms that have moved or rebonded reach nearly or right across the cell, so that form may need its own periodic images. ", "HSE06": 0.75, "TASK": -0.76, "r²SCAN": 0.72}]}, {"quantity": "the formation energy of charge +2, in eV, with atoms exchanged with their elements and the Fermi level at the valence edge of amorphous InGaZn₄O₇", "methods_and_checks": ["Plane-wave PAW DFT, with waves that fade out about a cutoff of 510 eV and end at 561, the one k-point (¼, ¼, ¼) and 0.01 eV of Gaussian smearing. The meta-GGA r²SCAN and the screened hybrid HSE06 each relaxed all the atoms, at a fixed lattice. Each cell is a periodic stack of 200 to 350 atoms or so, and a charge's images are corrected for in a model of layered dielectrics. Each charge has the lowest form that a search found near that site with the charge kept at the defect. Where a level lies outside the stack's gap, one of its charges is only metastable, and may lie several eV over a form that gives its carrier to the bands. A layer's band edges are calculated apart, in the same functional on a k-mesh, and lined up by the potential at its inner atoms. They are the bulk material's, and lack a thin layer's confinement, though a monolayer's are those of the lone sheet. A crystal's have r²SCAN's shift from spin–orbit coupling, which nothing else has, and a glass's lie in the tails of its bands. Against 10 measured levels of dangling bonds at Si and SiC under SiO₂, HSE06 was 0.58 eV off on average (28% of the gap). That failed our check, as it did no better between like cases than predicting no change. On Si its +1/0 levels were on average 0.31 eV too low (28%), and its 0/−1 levels 0.13 eV too high (12%). On SiC those of a C adatom over a second-layer C, which may not be the measured centre, were 2.01 eV too high (62%). Against 46 measured levels of main-group defects in bulk crystals, placed in the middle of such stacks' channels, HSE06 gave a value for 43, and was 0.13 eV off on average (7% of the gap). That missed our marks, but beat predicting no change between like cases. Against 24 measured levels of transition metals placed likewise, HSE06 was 0.18 eV off on average (13% of the gap). That passed our check. Against 9 measured levels in insulators, which are less surely assigned, HSE06 gave a value for 7, and was 0.54 eV off on average (8% of the insulator's calculated gap), mostly too low. That missed our marks, but beat predicting no change between like cases. Against 36 measured valence offsets at insulators, HSE06 was 0.73 eV off on average (36% of their size), mostly too low. That missed our marks, but beat predicting no change between like cases. HSE06's isotropic hyperfine couplings were a median of 22% from 9 measured ones. That missed our marks, but beat predicting no change between like cases."], "members": [{"member": "2.2 Å into the amorphous HfO₂ from interface 1, amorphous InGaZn₄O₇ under amorphous HfO₂ (started beside O238)", "note": "A cell of twice the area moves HSE06's energy of charge +2 by +0.22 eV, so the values aren't converged to better than that. In a cell of twice the area, charge +2 relaxed to other bonds, which is part of its change there."}, {"member": "2.8 Å into the amorphous HfO₂ from interface 1, amorphous InGaZn₄O₇ under amorphous HfO₂ (started beside O236)", "note": "In HSE06's charge −2 the stack has rebonded well beyond the defect, and an atom over 5 Å away has moved by over 1 Å. Its energy and levels include that rearrangement. In HSE06's charge 0, −1 and −2 the added atom has displaced one of the stack's own, which leaves O191 as the interstitial. ", "HSE06": -1.56, "HISS": -2.5, "r²SCAN": 0.12}, {"member": "4.3 Å into the amorphous HfO₂ from interface 1, amorphous InGaZn₄O₇ under amorphous HfO₂ (started beside O96)", "note": "In charge +1 the atoms ended in different forms in HSE06 and r²SCAN, so part of their difference is one of structure. In HSE06's charge +2 two separate pairs of anions have bonded to each other (O115–O139 and O262–O264). A neutral interstitial makes one such peroxide, and the second takes the two holes. A level that makes it may be the stack's own, and the search reaches it beside only some defects. A cell of twice the area moves HSE06's energy of charge +2 by +0.18 eV and −2 by +0.16 eV, so the values aren't converged to better than that. In a cell of twice the area, charge −1 relaxed to other bonds, which is part of its change there. In HSE06's charge +1 the atoms that have moved or rebonded reach nearly or right across the cell, so that form may need its own periodic images. ", "HSE06": -1.76, "HISS": -2.77, "r²SCAN": -0.03}]}]}